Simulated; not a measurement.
{"formula": "Ba3Ir2Ga4", "space_group": "C2/m", "property": "orbital make-up of the electronic states", "method": {"name": "r²SCAN, with Löwdin's projections of the states", "program": "our DFT code", "known_error": "In our tests on 61 crystals, our DFT code and VASP agreed within 0.05 eV on a centre and 1 point on a share nine times in ten, but another choice of orbitals often changes a share by 10 to 60% of itself, and typically moves a centre by 0.1 eV, or by 0.3 for an early metal's d and 0.7 for a metal's p."}, "notes": ["Our DFT code projects the states on free atoms' orbitals, made orthogonal by Löwdin's method, and our own script averages over energy, so counts and shares are approximate.", "A shell's centre is the mean energy of the middle 80% of its filled states, over all its element's atoms, and its marks are the means around their 10% and 90% points. Its count includes its share of the bonds, so a formally empty shell has one too.", "Energies are from the Fermi level, and states are counted down to −12 eV, or −17 for Ba 5p, Ga 4s and Ga 4p. A shell may have gaps between its marks, so its centre is a mean and needn't be a level. Weight in a distant band can pull a mark far out, and the centre too.", "Densities of states are of both spins, and are converged to about 5%, except beside narrow peaks and in dips. Those at the Fermi level are averaged over about 0.1 eV, so beside a steep edge they take in its tail.", "The rest of the states lies in shells that aren't named, such as most elements' outer s, or in no orbital, as between the atoms. Most metals' empty p shells aren't projected on, so their neighbours' counts and shares take in part of that weight.", "The empty d shell of Ba is projected on for the shares, and not for the counts.", "The d shell of Ba is wide enough to take in part of the neighbours' states, so its weight at the Fermi level can be too high.", "These states are calculated without spin–orbit coupling, which would split Ba 5p and Ir 5d."], "values": {"filled_shells": {"Ba 5p": {"electrons_per_atom": 5.9, "centre_eV": -13.78, "lower_mark_eV": -14.4, "upper_mark_eV": -13.0}, "Ir 5d": {"electrons_per_atom": 8.2, "centre_eV": -2.4, "lower_mark_eV": -4.2, "upper_mark_eV": -1.1}, "Ga 4s": {"electrons_per_atom": 1.4, "centre_eV": -6.1, "lower_mark_eV": -7.6, "upper_mark_eV": -2.3}, "Ga 4p": {"electrons_per_atom": 2.4, "centre_eV": -2.15, "lower_mark_eV": -6.8, "upper_mark_eV": -0.3}}, "states_at_the_fermi_level_per_eV_per_atom": 0.6, "mean_states_per_eV_per_atom_in_ranges_from_the_fermi_level": {"−1.5 to 0 eV": 0.57, "−0.3 to 0 eV": 0.61, "0 to 0.3 eV": 0.58, "0 to 1.5 eV": 0.58}, "shares_at_the_fermi_level_percent": {"Ga 4p": 38, "Ba 5d": 30, "Ir 5d": 19, "Ga 4s": 4, "the rest": 8}, "states_at_the_fermi_level_per_eV_per_atom_of_its_element": {"Ba 5d": 0.54, "Ir 5d": 0.52, "Ga 4s": 0.059, "Ga 4p": 0.51}}, "structure": {"cell": {"a": 12.181, "b": 4.616, "c": 8.602, "beta": 102.72}, "sites": [["Ba", "2a", 0, 0, 0], ["Ba", "4i", 0.397, 0, 0.3096], ["Ir", "4i", 0.299, 0, 0.6353], ["Ga", "4i", 0.1355, 0, 0.3977], ["Ga", "4i", 0.2814, 0, 0.9122]], "relaxed_in": "r²SCAN", "starting_structure": "a calculated one from the Alexandria database"}, "ground_state": {"method": "r²SCAN", "program": "our DFT code", "energy_above_hull_meV_per_atom": 79, "magnetic_order": "none"}, "notes_on_the_results": {"notes": ["Within 1.5 eV of the Fermi level the density of states, per eV and atom and averaged over about 0.1 eV, is highest (0.78) at −0.40 eV. Within 1.5 eV of the Fermi level it is lowest (0.46) at −1.20 eV."]}, "run_times": {"this_property": ["Our DFT code, r²SCAN single point with density of states, 2 runs (9 atoms, 320 k-points, 1,800-point k-mesh for the density of states): 33 to 48 s each on 16 vCPUs (AMD EPYC).", "Of these, the runs added for the analysis of the shells (methods run: r²SCAN) used 13 vCPU-minutes.", "Of these, the runs added for the analysis of the Fermi level (methods run: r²SCAN) used 8.8 vCPU-minutes.", "A calculation may also rest on runs that weren't added for it."]}}